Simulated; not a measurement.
{"formula": "Li3W(PO4)2", "space_group": "C2/m", "property": "effective masses", "method": {"name": "r²SCAN+U without spin–orbit coupling or phonons, as the bare bands' conductivity masses, averaged over each edge's carriers at 300 K", "program": "The DFT code and BoltzTraP2 26.3.1"}, "notes": ["A carrier's mass is the harmonic mean over directions.", "The distance to the next band is the least at one k-point, among the states within 0.1 eV of the edge.", "The masses are averaged over magnetic domains.", "Spin–orbit coupling on its heavy atoms can change the masses markedly.", "The moments are held in their order, which a real crystal may have lost at 300 K. Another order, even of nearly the same energy, can halve or double a heavy mass.", "Values are capped at 50 mₑ. A heavier mass is only rough, and the interpolation's noise can make it far too light.", "These masses can depend strongly on the U, and with the same U two codes differed by a quarter in one of our tests. Real carriers in such a crystal may hop as small polarons, which are left out.", "The remaining notes are on the crystal's structure and ground state.", "The gap in r²SCAN+U may be too narrow, but a U on Mo or W can also open a gap in a crystal that is really a metal.", "The magnetic orders were compared without spin–orbit coupling, which is strong on W, and can change which is lowest.", "r²SCAN+U can choose the wrong magnetic order, or give one to a crystal that really has none."], "caution": "Some of these results are doubtful; see the notes after them.", "values": {"electron_mass_mₑ": 3.2, "electron_masses_by_direction_mₑ": {"normal to the bc plane": 2.5, "along b": 2.6, "along c": 5.7}, "electron_density_of_states_mass_mₑ": 2.3, "effective_density_of_conduction_states_at_300_K_per_cm3": 8.6e+19, "distance_to_the_next_conduction_band_of_its_spin_eV": 0.21, "hole_mass_mₑ": 24, "hole_masses_by_direction_mₑ": {"at 3° from the normal to the bc plane": 18, "along b": 18, "at 3° from c": "over 50"}, "hole_density_of_states_mass_mₑ": 15, "effective_density_of_valence_states_at_300_K_per_cm3": 1.5e+21, "distance_to_the_next_valence_band_of_its_spin_eV": 0.0}, "structure": {"cell": {"a": 8.342, "b": 5.529, "c": 6.136, "beta": 90.19}, "sites": [["Li", "2a", 0, 0, 0], ["Li", "4i", 0.3339, 0, 0.2196], ["W", "2c", 0, 0, 0.5], ["P", "4i", 0.3512, 0, 0.7376], ["O", "4i", 0.2425, 0, 0.9326], ["O", "4i", 0.2546, 0, 0.5227], ["O", "8j", 0.0332, 0.2771, 0.2589]], "relaxed_in": "r²SCAN+U (U = 3 eV on W)", "starting_structure": "a calculated one from the Alexandria database"}, "ground_state": {"method": "r²SCAN+U", "program": "dft", "energy_above_hull_meV_per_atom": 31, "magnetic_order": "antiferromagnetic"}, "notes_on_the_results": {"notes": ["Holes: 17.5 mₑ at 3° from the normal to the bc plane, 17.7 along b and 110 at 3° from c, with a harmonic mean of 24.4. Their density-of-states mass, with all bands and valleys, is 15.5 mₑ. At the edge's own wavevector, the next band of its spin lies 0.09 eV lower. Among the states within 0.1 eV of the edge, that vertical distance falls to zero.", "The magnetic cell is twice as large as the crystal's primitive cell. That folds the bands, so the next band can be the same one, brought from another wavevector.", "The remaining notes are on the crystal's structure and ground state.", "The lowest calculated mixture of competing phases rests on the fitted energy of W, with which that metal's compounds are usually off by 0.1 eV for each of its atoms, and seldom by over 0.3. Alloys and other metal-rich compounds of W are left out in r²SCAN+U, and one of them might lower the mixture."], "on_the_method": {"known_error": "We have no test on magnets or on bands as narrow as its electrons' and holes', whose masses depend strongly on the functional and the U, and whose real carriers often hop as small polarons."}}, "run_times": {"this_property": ["r²SCAN+U single point with band energies, 5 runs (28 atoms, 144 k-points, spin-polarised): from 39 s (bands at 101 k-points) to 3.8 min (bands at 320 k-points) on 16 vCPUs, summing to 8.0 min.", "BoltzTraP2, band interpolation and Boltzmann transport (28 atoms, 12 bands, 515 irreducible k-points): 8 s on 4 vCPUs (AMD EPYC).", "Together these used 2.1 vCPU-hours."]}}